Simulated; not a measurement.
{"formula": "Fe7Ni5", "space_group": "Cmmm", "property": "relaxed structure and formation energy", "method": {"name": "r²SCAN", "program": "dft", "known_error": "On magnetic metals in our tests, it missed measured formation enthalpies by 0.08 eV per atom and volumes by 2% on average. Its competing phases and elements may have used one too. Put on one zero, their energies agreed within 0.13 meV per atom in nine of ten, but about one magnetic run in fifty ended in another state."}, "notes": ["A learned potential took the relaxation's first steps, and DFT finished it. No distortion of lower symmetry was looked for, except any that an order of spins or orbitals brings, so the crystal may be unstable against one.", "The hull is built from a list of measured and predicted phases of these elements, in the same method. Most of those were relaxed by a learned potential and then loosely by DFT, which in a few left the potential's cell as it was.", "In our tests the cohesive energies of 22 transition metals missed by 0.4 eV per atom on average, and a compound carries its elements' errors in proportion.", "The states at the Fermi level are averaged over about 0.1 eV.", "A label such as Fe1 counts that element's sites, in the structure's order.", "The formation energy is relative to ferromagnetic bcc Fe and ferromagnetic fcc Ni.", "Our list of phases has no other structure of this formula, so none was compared.", "r²SCAN puts the magnetic metals Cr, Fe and Co too low in energy beside many of their compounds, so one that has been made can seem unstable, most of all where that element is among its competing phases. In our tests, the formation energies of CoSb, Co₂P, Zr₂Co, HfCo₂, FeGe, FeSi and Cr₃Si lay about 0.1 to 0.2 eV per atom above measured ones, but those of Pt's alloys with Cr or Fe (CrPt₃, FePt, FePt₃ and Fe₃Pt) lay about as far below.", "r²SCAN can give a metal moments that are too large, or that the real one lacks, and can choose the wrong order."], "values": {"formation_energy_eV_per_atom": -0.036, "energy_above_hull_meV_per_atom": 55, "cohesive_energy_eV_per_atom": 4.7, "band_gap_eV": 0.0, "states_at_fermi_level_per_eV_per_atom": 0.69, "unenhanced_sommerfeld_coefficient_mJ_per_K2_per_mol_of_atoms": 1.63, "density_g_per_cm3": 8.29, "volume_Å3_per_atom": 11.42, "magnetic_order": "ferromagnetic", "kind_of_order_is_decided_in_this_method": true, "net_moment_μB_per_formula_unit": 23.88, "dimensions_of_bonding": 3, "is_polar": false, "nearest_neighbours_Å": {"Fe–Ni": 2.45, "Fe–Fe": 2.51}, "neighbours": {"Fe1": "10 Fe (8 at 2.51 and 2 at 2.66 Å) and 2 Ni at 2.68 Å [cuboctahedron]", "Fe2": "7 Ni (4 at 2.45, 1 at 2.52 and 2 at 2.69 Å) and 5 Fe (4 at 2.53 and 1 at 2.66 Å) [cuboctahedron]", "Fe3": "5 Ni (2 at 2.45, 2 at 2.49 and 1 at 2.55 Å) and 7 Fe at 2.51 to 2.74 Å [cuboctahedron]", "Ni1": "10 Fe (8 at 2.49 and 2 at 2.68 Å) and 2 Ni at 2.55 Å [cuboctahedron]", "Ni2": "6 Fe (4 at 2.45 and 2 at 2.55 Å) and 6 Ni (4 at 2.50 and 2 at 2.68 Å) [cuboctahedron]", "Ni3": "7 Fe (4 at 2.45, 1 at 2.52 and 2 at 2.69 Å) and 5 Ni (4 at 2.50 and 1 at 2.55 Å) [cuboctahedron]"}, "lowest_mixture_of_other_formulas": [{"formula": "FeNi", "space_group": "P4/mmm", "share_of_atoms": 0.786, "formation_energy_eV_per_atom": -0.105, "structure_is_from": "the Materials Project"}, {"formula": "Fe8Ni", "space_group": "I4/mmm", "share_of_atoms": 0.214, "formation_energy_eV_per_atom": -0.044, "structure_is_from": "Alexandria"}], "energy_above_that_mixture_meV_per_atom": 55}, "structure": {"cell": {"a": 5.369, "b": 15.46, "c": 3.302}, "sites": [["Fe", "2a", 0, 0, 0], ["Fe", "4i", 0, 0.172, 0], ["Fe", "8q", 0.2452, 0.4151, 0.5], ["Ni", "2b", 0.5, 0, 0], ["Ni", "4f", 0.25, 0.25, 0.5], ["Ni", "4i", 0, 0.3352, 0]], "relaxed_in": "r²SCAN", "before_relaxation": {"source": "a calculated one from the Alexandria database", "space_group": "Cmmm", "cell": {"a": 5.19, "b": 15.485, "c": 3.432}, "sites": [["Fe", "2a", 0, 0, 0], ["Fe", "4i", 0, 0.1715, 0], ["Fe", "8q", 0.2487, 0.4154, 0.5], ["Ni", "2b", 0.5, 0, 0], ["Ni", "4f", 0.25, 0.25, 0.5], ["Ni", "4i", 0, 0.3349, 0]]}}, "notes_on_the_results": {"notes": ["The relaxed crystal is itself among the listed phases, one from Alexandria."]}, "run_times": {"relaxation_and_ground_state": ["The learned potential PET-OMat, first guess at the structure, which DFT may not use (12 atoms): 8 s on 4 vCPUs (AMD EPYC).", "r²SCAN single point, 32 runs: from 14 s (12 atoms, 336 k-points, light settings) to 4.4 min (24 atoms, 168 k-points, spin-polarised, light settings) on 4 vCPUs, summing to 46 min.", "r²SCAN relaxation, 5 runs (spin-polarised): from 27 s (12 atoms, 270 k-points, 2 steps) to 3.8 min (24 atoms, 144 k-points, 8 steps) on 4 vCPUs, summing to 9.2 min.", "r²SCAN single point, 3 runs (spin-polarised, light settings): from 54 s (12 atoms, 336 k-points) to 2.4 min (24 atoms, 168 k-points) on 4 vCPUs, summing to 5.4 min.", "r²SCAN single point with band energies (12 atoms, 640 k-points, bands at 270 k-points, spin-polarised): 2.0 min on 4 vCPUs (Intel Xeon 6975P-C).", "Together these used 4.2 vCPU-hours."]}}